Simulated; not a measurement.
{"formula": "KMgF3", "space_group": "Pm-3m", "property": "the optical frequencies, with the atoms that move in each", "method": {"name": "lattice dynamics at Γ, starting from the crystal as relaxed in LAK", "program": "VASP 6.6.1", "run_in": "LAK", "as_run": ["VASP calculated the vibrations at Γ from displacements in LAK, for the relaxed crystal."], "in_general": "The harmonic frequencies at the zone centre of the primitive cell are calculated in the ground state's own method and magnetic order, for a metal or an insulator. They leave out the longitudinal shift, anharmonicity and the rest of the zone, so they can't show that a crystal is stable. Against 15 or more crystals' measurements, r²SCAN's and HSE06's highest frequency was typically 2 or 3% off, more if soft. Our DFT code gives the force constants, or VASP the forces on displaced atoms, from which our own scripts take them. The scripts impose the crystal's symmetry and the acoustic sum rule, and find the modes."}, "notes": ["VASP calculated the vibrations at Γ from displacements in LAK, for the relaxed crystal."], "values": {"lowest_optical_vibration_at_Γ_in_cm⁻¹": 168, "highest_vibration_at_Γ_without_the_longitudinal_shift_in_cm⁻¹": 492}, "structure": {"cell": {"a": 3.964}, "sites": [["K", "1a", 0, 0, 0], ["Mg", "1b", 0.5, 0.5, 0.5], ["F", "3c", 0, 0.5, 0.5]], "relaxed_in": "LAK", "starting_structure": "a measured one from the Crystallography Open Database"}, "notes_on_the_results": {"notes": ["Optical vibrations at Γ in cm⁻¹, each with the element that has the largest share of its kinetic energy: 168 (×3, 67% K), 198 (×3, 100% F), 296 (×3, 57% F), 492 (×3, 69% F). In a polar crystal these are the transverse frequencies.", "Each element's frequency in cm⁻¹, if one of its atoms moved in every primitive cell, all in step, with the other atoms held, as a root mean square over sites and directions: K 139, Mg 339 and F 296. That leaves out the forces between an atom and its own copies, the nearest 4.0 Å away, so an atom that moved alone could be far faster. The root mean square of all the frequencies at Γ, with the three acoustic ones as zero, is 282 cm⁻¹."]}, "run_times": {"this_calculation": ["VASP, LAK forces in one displaced cell for Γ phonons, 8 runs (5 atoms, 128 k-points): 16 to 54 s each on 16 vCPUs (AMD EPYC), summing to 4.8 min."]}}